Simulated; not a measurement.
{"formula": "C9H16N2O7S", "space_group": "P2_1", "property": "band gap", "method": {"name": "HSE06, without phonons or spin–orbit coupling, but for the values that name the coupling", "program": "dft", "known_error": "In our tests on crystals of molecules or rare-gas atoms, HSE06's gap was 2 to 4.6 eV narrower than our G₀W₀'s and 3.8 narrower than one measured band gap, though 0.3 above one edge of absorption."}, "notes": ["HSE06's band edges were sought on its k-mesh, at points where the ground state's bands lie at or near their edges, and where its own levels pointed to a narrower gap. So a place that symmetry doesn't fix is usually taken from those bands, and is only rough.", "Coordinates of k are in the reciprocal axes of the conventional cell."], "values": {"band_gap_eV": 4.92, "gap_type": "indirect", "valence_top_at": "near k = (0, 0.42, 0.5)", "conduction_bottom_at": "zone-boundary point k = (0.5, 0, −0.5)", "least_direct_gap_eV": 5.09, "least_direct_gap_at": "zone-boundary point k = (0.5, 0, 0)", "band_gap_with_spin_orbit_eV": 4.92}, "structure": {"cell": {"a": 6.072, "b": 6.622, "c": 16.689, "beta": 99.79}, "sites": [["C", "2a", 0.0141, -0.0211, 0.4155], ["C", "2a", 0.0049, 0.6008, 0.6606], ["C", "2a", 0.0031, 1, 0.7775], ["C", "2a", 0.1517, 0.0412, 0.2838], ["C", "2a", 0.1475, 0.7574, 0.6787], ["C", "2a", 0.189, 0.0853, 0.843], ["C", "2a", 0.3, 0.8348, 0.6253], ["C", "2a", 0.336, 0.9139, 0.8167], ["C", "2a", 0.5118, 0.6251, 0.4093], ["H", "2a", 0.1097, 1.1082, 0.2237], ["H", "2a", -0.0642, 0.0485, 0.4624], ["H", "2a", 0.0084, 0.1963, 0.9268], ["H", "2a", 0.1141, 0.9584, 0.9494], ["H", "2a", 0.0461, 1.004, 0.0894], ["H", "2a", 0.1897, 0.946, 0.4385], ["H", "2a", 0.0667, 0.3324, 0.5996], ["H", "2a", 0.3211, 0.0892, 0.3104], ["H", "2a", 0.1584, 0.877, 0.2783], ["H", "2a", 0.2928, 0.9263, 0.1094], ["H", "2a", 0.2448, 0.233, 0.8251], ["H", "2a", 0.2788, 0.1586, 0.9665], ["H", "2a", 0.3499, 0.55, 0.399], ["H", "2a", 0.4154, 0.1181, 0.5267], ["H", "2a", 0.496, 0.7811, 0.3889], ["H", "2a", 0.494, 0.9567, 0.7985], ["O", "2a", 0.1456, 0.8956, 0.0781], ["O", "2a", 0.1934, 0.5324, 0.2451], ["O", "2a", 0.1628, 0.6789, 0.9131], ["O", "2a", 0.3422, 0.0318, 0.6395], ["O", "2a", 0.378, 0.7377, 0.5751], ["O", "2a", 0.4485, 0.2848, 0.0468], ["O", "2a", 0.4491, 0.5341, 0.8441], ["N", "2a", 0.1455, 0.0976, 0.9265], ["N", "2a", 0.1508, 0.8712, 0.7505], ["S", "2a", 0.381, 0.7076, 0.8881]], "relaxed_in": "r²SCAN+rVV10", "starting_structure": "a measured one from the Crystallography Open Database"}, "ground_state": {"method": "r²SCAN+rVV10", "program": "dft", "energy_above_hull_meV_per_atom": 209, "band_gap_eV": 3.94, "magnetic_order": "none"}, "notes_on_the_results": {"notes": ["Spin–orbit coupling doesn't change the gap in r²SCAN on this structure, and so is taken not to change HSE06's."]}, "run_times": {"this_property": ["HSE06 single point with band energies (70 atoms, 9 k-points, bands at 9 k-points): 56 s on 16 vCPUs (AMD EPYC).", "r²SCAN single point, 2 runs (70 atoms): 8 s (18 k-points) and 25 s (60 k-points) on 16 vCPUs (AMD EPYC).", "r²SCAN single point with band energies, 3 runs (70 atoms, 18 k-points): from 26 s (bands at 9 k-points) to 39 s (bands at 43 k-points) on 16 vCPUs (AMD EPYC), summing to 1.7 min.", "r²SCAN+SOC single point with band energies (70 atoms, 18 k-points, with a search for the band edges over many further k-points): 5.1 min on 16 vCPUs (Intel Xeon).", "Together these used 2.2 vCPU-hours.", "Of these, the runs added for a study of the band edges with spin–orbit coupling (methods run: r²SCAN, r²SCAN+SOC) used 2.0 vCPU-hours.", "A calculation may also rest on runs that weren't added for it."]}}